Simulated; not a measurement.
{"formula": "Cu2Mn3TiS8", "space_group": "R-3m", "property": "magnetic moments under pressure", "method": {"name": "r²SCAN, from cells of slightly less and more volume with the shape and atoms relaxed, at 0 K", "program": "dft", "known_error": "In our tests of r²SCAN on three strongly magnetic metals, the net moment's fall with pressure was within 12% of the measured one in two of them, but three times too small in YFe₂, and in 29 crystals whose d ln m/d ln V was 1 or more, another meta-GGA found no magnetic order in half, and typically differed by a factor of two in the rest."}, "notes": ["The remaining notes are on the crystal's structure and ground state.", "Without a U, r²SCAN can turn an insulating sulfide or selenide with moments into a metal, as r²SCAN did GaV₄S₈ in our tests, though most such metals had no gap in HSE06 either.", "r²SCAN can give a metal moments that are too large, or that the real one lacks, and can choose the wrong order."], "values": {"log_moment_slope_with_log_volume": 0.74, "hydrostatic_bulk_modulus_GPa": 87.5}, "structure": {"cell": {"a": 7.067, "c": 17.031}, "sites": [["Cu", "6c", 0, 0, 0.376], ["Mn", "9d", 0.5, 0, 0.5], ["Ti", "3a", 0, 0, 0], ["S", "6c", 0, 0, 0.244], ["S", "18h", 0.1586, 0.8414, 0.0859]], "relaxed_in": "r²SCAN", "starting_structure": "a calculated one, made by putting other elements into a structure from the Materials Project or the Crystallography Open Database and relaxing it with the learned potential PET-OMat"}, "ground_state": {"method": "r²SCAN", "program": "dft", "energy_above_hull_meV_per_atom": 5, "magnetic_order": "ferromagnetic"}, "notes_on_the_results": {"notes": ["With 2% less and more volume (steps of 0.02 in ln V), and the shape and atoms relaxed, in the same magnetic order, the pressure changes by +1.83 and −1.67 GPa, which is a bulk modulus of 87.5 GPa. Each 1% of volume changes a by 0.33% and c by 0.33%.", "The integral of the spin density's size, which is 0.95 μB per atom, changes by −1.48% when squeezed and by +1.48% when stretched, so d ln m/d ln V is 0.74. The net moment changes by −0.004 and +0.002 μB per formula unit."]}, "run_times": {"this_property": ["r²SCAN relaxation in a fixed cell, 5 runs (14 atoms, 7×7×7 k-mesh, spin-polarised): from 13 s (2 steps) to 28 s (4 steps) on 16 vCPUs (AMD EPYC), summing to 98 s."]}}